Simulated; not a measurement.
{"compound": "Rh(hfac)(C2H4)2", "formula": "C9H9F6O2Rh", "g_per_mol": 366.1, "ligands_with_charges_guessed_from_their_bond_lengths": {"hfac": "FC(F)(F)C(=O)C=C([O-])C(F)(F)F, bound by 2 O", "C2H4": "C=C, bound by 2 C"}, "crystal": "The start is a measured structure (at 183 K, Bühl et al., 2000, doi:10.1021/om000419y; COD 4077542). As it's used here, it's in Pnma and is made of molecules, with 4 C9H9F6O2Rh in a primitive cell.", "method": "Plane-wave PAW DFT in VASP 6.6.1, at 520 eV, without spin–orbit coupling. rev-vdW-DF2 relaxed the crystal, with its cell and in its starting symmetry unless a mode at Γ proved clearly unstable, and the free molecule. r²SCAN-D4, r²SCAN+rVV10 and, in all but the dearest crystals, PBE0-D4 are single points on those structures. The compound is taken to stay this crystal and to evaporate whole: melting, other crystal forms, the loss of a ligand and decomposition weren't calculated, so a value doesn't show that it can be sublimed. Each molecule is in a cube that keeps it over 9 Å from its images, with a dipole correction. The crystal's k-mesh is 2×2×1 for its energies, in a primitive cell of 8.0×8.5×16.8 Å, and repeats over at least 10.5 Å for its relaxation. PBE0's exact exchange is cut off at 7 Å in both phases. No larger or smaller molecule was tried in the vapour. Every method shares rev-vdW-DF2's harmonic vibrations. The crystal has no thermal expansion or disorder, which overstates the entropy of sublimation and the pressure. The gas is ideal, with one conformer and any mirror image. Above its melting point the real pressure is the liquid's, which is lower. The vibrations come from finite differences, of 0.015 Å in the gas and 0.015 Å in the crystal, in a cell of 216 atoms at one k-point, with Phonopy and no dipole–dipole correction. Imaginary modes count as real, and none as under 8 cm⁻¹. By our own approximation, each group that can turn has a weak further spring, so that its entropy tends to a free rotor's and doesn't grow without limit.", "known_errors": ["In a check against measurements, rev-vdW-DF2 met our marks for enthalpies and temperatures, but missed our mark for changes between like compounds. They're mostly halides, carbonyls, cyclopentadienyls and β-diketonates, with no amide or alkoxide. Some vibrations, single points and gases' shapes were redone after its first scores.", "On 69 measured crystals the enthalpy's mean error was 13% in rev-vdW-DF2, 13% in r²SCAN-D4, 19% in r²SCAN+rVV10 and 11% in PBE0-D4, with biases of +8%, +3%, +17% and +3%. Part of that is the measurements', as two of one compound differ by 13% on average, in the 39 that have several. In rev-vdW-DF2 the change between 92 like pairs was off by 14 kJ/mol (81% of its mean size), with the right sign in 40 of the 53 changes of 10 kJ/mol or more.", "On 29, the kelvins at which a measured pressure is reached were off by 8%, 12%, 8% and 12%, in that order of methods, and the pressures by a mean 1.0, 1.6, 1.0 and 1.7 powers of ten. For the 16 metal-organics, hypothetical packings included, log10 of the calculated pressure over the measured one averaged +1.2, +1.9, +0.1 and +2.4, and 9 M(acac)3's entropies of sublimation were 12 to 20% too high, which r²SCAN+rVV10's high enthalpies offset.", "Hypothetical packings were off by 24% in 25 enthalpies and 15% in 6 temperatures, in rev-vdW-DF2. The worst temperature, ZrBr4's, was off by -44%.", "A second DFT program, our DFT code, repeated 44 early crystals' static energies on the same structures. It differed by a mean 1.5% in r²SCAN+rVV10, but was always lower in rev-vdW-DF2: by 4 to 7% for compounds with carbon, and by up to 18% for halides.", "In small crystals, 680 eV (six tested) or finer grids (five) moved the static energies by 0.6% at most. Another 3 Å on the least vacuum and the mesh's least repeat (eleven) moved them by up to 0.3%, or 2% in SbI3. A larger cell for the vibrations moved six crystals' entropies by up to 1.6%, and their lowest optical modes by up to 7%, but in 39 whose first cell had forces of over 0.04 eV/Å it moved the entropy by up to 6%, and in 17 of those a low mode by 10 to 58%. ", "For a random 30 early molecules of over 35 atoms, a longer search of the gas's shapes, from another seed, gained at most 0.6 kJ/mol (0.3% of the static energy). "], "spin": {"net_unpaired_electrons": "0", "about": "The lowest that was found in r²SCAN, for the molecule in its starting shape. It's held in both phases, with the crystal's molecules parallel.", "others_in_kJ_per_mol_above_it": {"2": 246}}, "sublimation": [{"change": "Rh(hfac)(C2H4)2, crystal → Rh(hfac)(C2H4)2, gas", "static_energy_kJ_per_mol": {"rev-vdW-DF2": 91.1, "r²SCAN-D4": 91.5, "r²SCAN+rVV10": 108.2, "PBE0-D4": 82.5, "range": "25.7 kJ/mol, 28% of their mean size"}, "enthalpy_at_298_K_kJ_per_mol": {"rev-vdW-DF2": 85.6, "r²SCAN-D4": 86.0, "r²SCAN+rVV10": 102.7, "PBE0-D4": 77.0, "range": "25.7 kJ/mol, 29% of their mean size"}, "entropy_at_298_K_and_1_bar_J_per_mol_K": 224, "zero_point_change_kJ_per_mol": -3.3}], "vapour_pressure_over_the_crystal": {"°C": [-25, 25, 75], "log10_Pa": {"r²SCAN-D4": [-1.4, 1.6], "r²SCAN+rVV10": [-4.9], "PBE0-D4": [0.5, 3.2, 5.1]}, "K_at_which_it_is_133_Pa_(1_Torr)": {"rev-vdW-DF2": 307, "r²SCAN-D4": 309, "r²SCAN+rVV10": 369, "PBE0-D4": 276, "range": "93 K, 30% of their mean size"}}, "parts_of_the_first_static_energy_kJ_per_mol": {"parting_the_rigid_molecules_in_rev-vdW-DF2": 92.3, "their_relaxing_in_the_gas_in_rev-vdW-DF2": -1.2, "the_D4_term_of_r²SCAN-D4": 56.2, "the_D4_term_of_PBE0-D4": 97.4}, "in_rev-vdW-DF2": {"mean_bonds_Å": {"measured": {"Rh–O": 2.071, "Rh–C": 2.121}, "relaxed_crystal": {"Rh–O": 2.061, "Rh–C": 2.125}, "gas": {"Rh–O": 2.049, "Rh–C": 2.121}}, "crystal": {"density_g_per_cm3": 2.123, "short_contacts_between_molecules_Å": {"F···H": 2.46, "C···H": 2.8, "H···H": 2.26, "Rh···Rh": 4.03}, "lowest_optical_modes_at_Γ_cm-1": "8i 13 17 19 22 24 24 25 26 33 33 34", "space_group": "Pnma", "hall_symbol": "-P 2ac 2n", "cell_Å_and_degrees": [16.825, 8.033, 8.473, 90.0, 90.0, 90.0], "fractional_sites": "Rh 0.5066 0.2500 0.5120; F 0.1869 0.2500 0.4903; F 0.2510 0.1132 0.3055; F 0.4041 0.1128 0.0156; F 0.2925 0.2500 0.9829; O 0.3936 0.2500 0.4160; O 0.4617 0.2500 0.7373; C 0.3230 0.2500 0.6646; C 0.3307 0.2500 0.5000; C 0.3876 0.2500 0.7686; C 0.2539 0.2500 0.4010; C 0.3712 0.2500 0.9471; C 0.6137 0.1627 0.6152; C 0.5484 0.1629 0.2898; H 0.2634 0.2500 0.7146; H 0.5978 0.0934 0.7217; H 0.6504 0.0947 0.5306; H 0.6042 0.0943 0.3012; H 0.4998 0.0941 0.2348"}, "gas": {"Rh(hfac)(C2H4)2": {"search": "The learned potential OrbMol-v2 relaxed 24 shaken starts, with any groups turned, and no other isomer tried. DFT relaxed the shape that it has in the crystal's start, and the potential's lowest. They ended within 0.3 kJ/mol.", "ligand_atoms_at_bonding_distance": "Rh has 4 C and 2 O", "dipole_D": 2.53, "symmetry_within_0.3_Å": {"symmetry_number": 2, "is_chiral": true}, "lowest_modes_cm-1": "14 17 36 52 54 92 102 107 111 181 186 192", "structure_Å": "Rh -0.005 -1.144 1.153; F 2.293 2.328 -2.240; F 3.362 0.481 -1.724; F 3.175 2.094 -0.243; F -3.166 0.240 -2.108; F -3.353 1.734 -0.507; F -2.275 2.232 -2.354; O 1.464 -0.071 0.209; O -1.465 -0.202 0.067; C 0.005 1.212 -1.221; C 1.233 0.794 -0.699; C -1.228 0.698 -0.804; C 2.523 1.435 -1.240; C -2.513 1.239 -1.454; C -1.474 -2.588 1.663; C -1.527 -1.524 2.576; C 1.511 -2.570 1.550; C 1.457 -1.650 2.606; H 0.008 1.977 -1.992; H -2.178 -2.633 0.827; H -1.036 -3.545 1.955; H -2.264 -0.726 2.448; H -1.130 -1.632 3.587; H 1.110 -3.580 1.663; H 2.252 -2.452 0.754; H 1.014 -1.932 3.564; H 2.164 -0.816 2.648"}}}, "doubts": ["Some of these results are doubtful; see the notes after them."], "notes_on_the_results": {"doubts": ["Free Rh(hfac)(C2H4)2 has 1 mode under 15 cm⁻¹ in size. Unless it's only a group's turning, such a mode swings too far in the harmonic model, and each may overstate the pressure two to four times."]}, "run_times": ["r²SCAN single point on a molecule, to choose its spin, in VASP, 2 runs (27 atoms): 55 to 214 s each on 16 vCPUs (AMD EPYC, Intel Xeon).", "rev-vdW-DF2 relaxation of a crystal and its cell in VASP (108 atoms): 958 s on 16 vCPUs (AMD EPYC).", "rev-vdW-DF2 force constants of a crystal by finite differences in VASP, 4 runs (216 atoms): 2,371 to 2,853 s each on 32 vCPUs (AMD EPYC, Intel Xeon).", "phonons and free energies from the force constants, in Phonopy (108 atoms): 4 s on 4 vCPUs (AMD EPYC).", "single points on a crystal, up to r²SCAN+rVV10, in VASP (108 atoms): 337 s on 16 vCPUs (AMD EPYC).", "single points on a crystal, up to PBE0, in VASP (108 atoms): 2,687 s on 16 vCPUs (AMD EPYC).", "rev-vdW-DF2 single point on a molecule in its crystal's shape, in VASP (27 atoms): 128 s on 16 vCPUs (AMD EPYC).", "a search of a molecule's shapes, with the learned potential OrbMol-v2 (27 atoms): 61 s on 8 vCPUs (AMD EPYC).", "rev-vdW-DF2 relaxation of a molecule in VASP, 2 runs (27 atoms): 1,070 to 1,272 s each on 16 vCPUs (AMD EPYC).", "rev-vdW-DF2 force constants of a molecule by finite differences in VASP, 2 runs (27 atoms): 1,435 to 2,065 s each on 16 vCPUs (Intel Xeon).", "single points on a molecule, up to r²SCAN+rVV10, in VASP (27 atoms): 360 s on 16 vCPUs (AMD EPYC).", "single points on a molecule, up to PBE0, in VASP (27 atoms): 620 s on 16 vCPUs (AMD EPYC)."]}